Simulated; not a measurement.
{"formula": "Ca6Se5S", "space_group": "C2/m", "property": "Seebeck coefficient against doping and temperature", "of": {"carriers": "electrons"}, "method": {"name": "Boltzmann equation at a constant relaxation time, on r²SCAN's bands with spin–orbit coupling and without rVV10", "program": "The DFT code and BoltzTraP2 26.3.1", "known_error": "In our only tests with gaps over 1 eV in r²SCAN, on three oxides and TiCoSb, whose gaps reach 2.2 eV, it fell short of all 14 measured coefficients, typically by a third."}, "notes": ["BoltzTraP2 interpolated the bands from 426 k-points that symmetry leaves distinct, and misses further points near the edges by about 1 meV.", "Each mass is that of one parabolic band with as many electrons and the same conductivity or Seebeck coefficient.", "The values without an axis are for grains of all orientations side by side. In so low a symmetry the axes are the conductivity's principal ones, which are found anew at each doping and temperature.", "While one sign of carrier conducts, the coefficient depends on how the relaxation time changes with energy, and not on its length. The second set of values has scattering in proportion to the density of states, which in doped crystals missed measurements by more, nearly always falling short, and sometimes had the wrong sign.", "The highest power factor is sought among the dopings of 10¹⁷ to 10²¹ per cm³ that give the coefficient the carriers' own sign, and leave the Fermi level within 0.5 eV of the gap.", "Doping only moves the Fermi level in the static crystal's bands, which is crude at 10²¹ per cm³. Phonon drag and polarons are left out, and whether the crystal can be so doped or so heated isn't calculated.", "The remaining notes are on the crystal's structure and ground state.", "The gap in r²SCAN+rVV10 is typically 20 to 30% too narrow, by our tests."], "structure": {"cell": {"a": 7.19, "b": 12.452, "c": 7.188, "beta": 109.48}, "sites": [["Ca", "4i", 0.2551, 0, 0.7468], ["Ca", "8j", 0.246, 0.3364, 0.7471], ["Se", "2a", 0, 0, 0], ["Se", "4g", 0, 0.3324, 0], ["Se", "4h", 0, 0.1667, 0.5], ["S", "2d", 0, 0.5, 0.5]], "relaxed_in": "r²SCAN+rVV10", "starting_structure": "a calculated one from the Alexandria database"}, "values": {"net_doping_per_cm3": [1e+18, 1e+19, 1e+20, 1e+21], "seebeck_coefficient_microvolt_per_K": {"300 K": [-497, -301, -126, -29], "600 K": [-587, -389, -200, -57], "900 K": [-638, -440, -246, -84]}, "seebeck_coefficient_with_scattering_by_density_of_states_microvolt_per_K": {"300 K": [-447, -254, -92, -13], "600 K": [-539, -342, -158, -31], "900 K": [-590, -393, -202, -50]}, "seebeck_coefficient_by_axis_microvolt_per_K": {"best conducting": {"300 K": [-496, -301, -126, -27], "600 K": [-587, -390, -200, -63], "900 K": [-637, -440, -246, -91]}, "second": {"300 K": [-497, -301, -126, -32], "600 K": [-587, -390, -200, -52], "900 K": [-640, -442, -249, -78]}, "third": {"300 K": [-497, -301, -125, -28], "600 K": [-586, -388, -199, -56], "900 K": [-636, -438, -244, -83]}}, "conductivity_over_relaxation_time_1e18_per_ohm_m_s": {"300 K": [0.069, 0.69, 6.8, 61], "600 K": [0.067, 0.67, 6.7, 60], "900 K": [0.065, 0.65, 6.5, 58]}, "conductivity_over_relaxation_time_by_axis_1e18_per_ohm_m_s": {"best conducting": {"300 K": [0.07, 0.69, 6.8, 63], "600 K": [0.068, 0.68, 6.7, 62], "900 K": [0.066, 0.66, 6.5, 61]}, "second": {"300 K": [0.069, 0.69, 6.8, 62], "600 K": [0.067, 0.67, 6.7, 60], "900 K": [0.066, 0.66, 6.5, 57]}, "third": {"300 K": [0.069, 0.69, 6.8, 58], "600 K": [0.067, 0.67, 6.6, 57], "900 K": [0.065, 0.65, 6.4, 56]}}, "fermi_level_above_the_conduction_band_bottom_eV": {"300 K": [-0.08, -0.02, 0.07, 0.34], "600 K": [-0.22, -0.1, 0.04, 0.33], "900 K": [-0.38, -0.2, -0.01, 0.32]}, "conductivity_mass_in_electron_masses": {"300 K": [0.41, 0.41, 0.41, 0.46], "600 K": [0.42, 0.42, 0.42, 0.47], "900 K": [0.43, 0.43, 0.43, 0.48]}, "seebeck_mass_in_electron_masses": {"300 K": [1.0, 1.0, 1.0, 0.97], "600 K": [1.0, 1.0, 1.0, 0.96], "900 K": [1.0, 1.0, 1.0, 0.98]}, "highest_power_factor_over_relaxation_time_1e10_W_per_m_K2_s": {"300 K": 11, "600 K": 29, "900 K": 50}, "doping_at_that_power_factor_per_cm3": {"300 K": 9e+19, "600 K": 2e+20, "900 K": 4e+20}, "seebeck_coefficient_at_that_power_factor_microvolt_per_K": {"300 K": -131, "600 K": -138, "900 K": -146}, "gap_of_these_bands_eV": 2.39}, "ground_state": {"method": "r²SCAN+rVV10", "program": "dft", "energy_above_hull_meV_per_atom": 5, "magnetic_order": "none"}, "notes_on_the_results": {"notes": ["The bands have a gap of 2.39 eV, against a gap of 2.51 eV without spin–orbit coupling.", "Within 0.3 eV of their bottom, the conduction bands have minima at the zone-boundary point k = (0.5, 0.5, −0.5) (2 valleys) and at the zone-boundary point k = (0, 1, 0) (one valley). Here k is in the reciprocal axes of the conventional cell. Valleys with a barrier of under 15 meV between them count as one."]}, "run_times": {"this_property": ["r²SCAN single point, 2 runs (12 atoms): 11 s (36 k-points) and 24 s (135 k-points) on 4 vCPUs (AMD EPYC).", "r²SCAN single point with band energies (12 atoms, 36 k-points, bands at 84 k-points): 16 s on 16 vCPUs (AMD EPYC).", "r²SCAN single point with band energies, 2 runs (12 atoms, 36 k-points): 19 s (bands at 23 k-points) and 24 s (bands at 34 k-points) on 4 vCPUs (AMD EPYC).", "r²SCAN+SOC single point with band energies, 3 runs (12 atoms, 36 k-points): from 31 s (bands at 46 k-points) to 1.8 min (bands at 230 k-points) on 16 vCPUs (AMD EPYC), summing to 3.7 min.", "BoltzTraP2, band interpolation and Boltzmann transport (12 atoms, 10 bands, 426 irreducible k-points): 6 s on 4 vCPUs (AMD EPYC).", "BoltzTraP2, band interpolation and search for valleys (12 atoms, 10 bands, 426 irreducible k-points): 3 s on 4 vCPUs (AMD EPYC).", "Together these used 70 vCPU-minutes."]}}